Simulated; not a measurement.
{"material": "amorphous Ti₃₉Al₃₀W₂₅Ta₆", "family": "amorphous metals", "design": {"base": "Ti", "second": "Ta", "second_percent": 6, "third": "W", "third_percent": 25, "fourth": "Al", "fourth_percent": 30}, "nominal_atomic_percent": {"Al": 30.0, "Ta": 6.0, "Ti": 39.0, "W": 25.0}, "method": "One cell of this glass, which learned potentials quenched from the melt and DFT then relaxed. One cell's values scatter about the glass's. So fast a quench leaves more disorder than a real glass has, and the composition may really crystallise or unmix. VASP then calculated the cells in r²SCAN at one k-point, without spin. A cell counts as relaxed if no force is over 0.15 eV/Å. For the moduli, our DFT code relaxed the atoms of this cell further, to a tolerance of 0.01 eV/Å, in r²SCAN at one k-point, at VASP's volume and with spin treated as in VASP. No atom moved by more than 0.03 Å. Our DFT code then relaxed the atoms again under each of six strains, at ±1%. A cell gives no moduli if an atom then moves by over 0.15 Å. One k-point is coarse for a metal, so a finer mesh could move the moduli either way. The moduli are Voigt's averages, an upper bound. Neighbours are counted within the mean of their solid-angle shells, and their means are over the atoms. The mean bond length is over all those pairs. The check against measurements used each kind of bond's median instead, and not this mean. The formation energy is from the elements' crystals and molecules, whose runs had their own cutoff and k-meshes, with no correction.", "check_against_measurements": {"summary": "Against measurements on amorphous metals, this method's mean error, and its root-mean-square error in a change, were: density 3% high and 9% (31 cases); Young's modulus 9% low and 17% (58 cases, and 2 with no value). Over amorphous materials of all sorts, they were 1% high and 2% for 50 bond lengths, and 1% high and 13% for 53 coordination numbers. No formation energy or thermal conductivity was compared. Magnetisations were compared almost only for alloys rich in Fe, Co and Ni. The spins start parallel, so a dilute alloy can keep a moment here and really be no ferromagnet, as Co₄₅Y₅₅ did, with 0.12 T. Moduli for which DFT relaxed the atoms under strain, as here, weren't compared with measurements. In those that were, a learned potential proposed how the atoms shift, which relaxes them less fully, and so gives stiffer values. So this record's method is probably further below measured moduli, on average, than that comparison shows.", "properties": {"density": {"bar": "missed, with an error in a change of 9%, against a bar of 5.5% and 80% for predicting no change", "least_change_taken_as_resolved": "10%"}, "Young's modulus": {"bar": "unchecked", "least_change_taken_as_resolved": "22%"}}}, "atoms_in_the_cell": {"Al": 30, "Ta": 6, "Ti": 39, "W": 25}, "density_g_per_cm3": 8.422, "youngs_modulus_gpa": 135.604, "mean_coordination": 12.48, "mean_bond_length_angstrom": 2.9, "formation_energy_ev_per_atom": -0.036, "bulk_modulus_gpa": 146.948, "shear_modulus_gpa": 50.365, "failures": [], "structure_from_the_learned_potential": {"cubic_cell_side_angstrom": 11.821, "positions_angstrom": {"Al": [[2.151, 5.322, 11.52], [1.858, 10.098, 4.86], [2.291, 5.017, 3.952], [7.759, 1.202, 4.666], [6.076, 6.428, 0.573], [11.623, 11.569, 5.798], [10.599, 11.721, 0.567], [7.689, 5.68, 5.305], [6.546, 2.043, 11.342], [1.149, 2.162, 3.785], [6.372, 10.988, 5.758], [4.263, 11.529, 7.758], [2.738, 7.575, 4.381], [11.604, 8.878, 6.275], [5.408, 1.693, 6.397], [5.693, 9.455, 8.564], [6.682, 7.386, 6.877], [10.122, 4.838, 5.81], [9.279, 0.313, 2.777], [8.848, 3.972, 3.406], [6.803, 7.277, 9.626], [11.806, 8.751, 3.554], [2.003, 7.958, 7.049], [8.016, 9.686, 7.211], [9.087, 2.118, 0.048], [1.98, 6.582, 9.216], [4.242, 6.599, 10.657], [3.535, 6.365, 1.698], [9.583, 7.648, 9.116], [5.025, 10.758, 1.533]], "Ta": [[9.857, 4.666, 10.33], [8.33, 5.415, 8.097], [9.532, 0.276, 9.832], [3.105, 9.34, 9.332], [2.76, 10.748, 0.067], [10.367, 3.13, 7.899]], "Ti": [[4.748, 4.058, 0.021], [5.473, 4.352, 7.161], [4.485, 6.887, 8.066], [8.655, 6.997, 11.591], [2.559, 0.755, 5.612], [0.843, 4.082, 9.161], [11.456, 6.114, 7.827], [7.804, 4.357, 0.695], [1.59, 10.674, 7.611], [7.9, 3.043, 6.66], [6.967, 0.232, 8.552], [0.007, 4.058, 0.333], [9.382, 7.52, 6.37], [4.23, 1.455, 0.654], [4.986, 6.056, 4.912], [9.445, 9.325, 2.231], [2.476, 3.484, 1.793], [4.955, 2.086, 9.302], [2.639, 5.347, 6.652], [5.123, 4.249, 2.579], [7.594, 11.47, 0.356], [5.211, 8.954, 11.323], [4.424, 8.889, 6.203], [10.502, 2.139, 4.998], [0.277, 1.144, 8.085], [7.075, 10.754, 3.152], [5.168, 1.137, 3.532], [0.156, 11.461, 2.964], [0.064, 9.129, 0.761], [10.827, 2.337, 2.049], [7.862, 9.733, 9.993], [9.392, 10.212, 4.878], [7.55, 6.51, 2.72], [0.275, 8.633, 9.255], [0.816, 6.547, 2.007], [0.371, 11.006, 10.309], [2.58, 9.2, 2.25], [5.238, 8.188, 2.877], [9.202, 0.534, 6.988]], "W": [[0.341, 6.445, 5.146], [4.347, 10.333, 4.108], [3.666, 4.478, 9.228], [11.619, 6.585, 10.929], [9.922, 9.451, 11.131], [7.263, 8.907, 1.179], [2.784, 0.231, 2.79], [11.525, 4.441, 3.479], [2.097, 8.051, 11.556], [6.453, 4.671, 9.984], [7.294, 8.524, 4.578], [6.332, 3.534, 4.507], [11.464, 1.97, 10.564], [1.23, 1.123, 0.817], [2.539, 0.543, 9.676], [0.796, 3.611, 6.166], [10.154, 5.677, 1.602], [8.186, 2.671, 9.406], [2.413, 2.793, 10.899], [2.947, 2.526, 7.588], [3.731, 3.148, 4.948], [9.885, 6.861, 3.88], [10.416, 10.27, 8.091], [5.135, 11.42, 10.459], [7.158, 2.119, 2.142]]}}, "structure_relaxed_by_dft": {"cubic_cell_side_angstrom": 11.812, "positions_angstrom": {"Al": [[2.102, 5.282, 11.49], [1.879, 10.078, 4.904], [2.319, 5.043, 3.903], [7.754, 1.163, 4.699], [6.109, 6.39, 0.537], [11.615, 11.599, 5.788], [10.59, 11.708, 0.592], [7.691, 5.656, 5.355], [6.558, 2.024, 11.357], [1.137, 2.169, 3.798], [6.313, 10.969, 5.726], [4.232, 11.523, 7.733], [2.823, 7.569, 4.416], [11.604, 8.868, 6.29], [5.393, 1.689, 6.366], [5.676, 9.451, 8.577], [6.699, 7.412, 6.893], [10.123, 4.838, 5.799], [9.29, 0.307, 2.818], [8.884, 3.98, 3.391], [6.801, 7.273, 9.653], [11.763, 8.789, 3.563], [2.011, 8.003, 7.088], [8.013, 9.718, 7.23], [9.113, 2.131, 0.033], [1.98, 6.596, 9.226], [4.25, 6.543, 10.657], [3.54, 6.319, 1.639], [9.573, 7.69, 9.076], [5.021, 10.748, 1.501]], "Ta": [[9.84, 4.654, 10.278], [8.326, 5.426, 8.097], [9.491, 0.306, 9.823], [3.102, 9.385, 9.364], [2.69, 10.723, 0.123], [10.373, 3.12, 7.871]], "Ti": [[4.724, 4.008, 11.804], [5.451, 4.319, 7.167], [4.509, 6.892, 8.076], [8.727, 7.051, 11.594], [2.554, 0.777, 5.577], [0.788, 4.134, 9.1], [11.466, 6.181, 7.767], [7.813, 4.316, 0.695], [1.531, 10.676, 7.63], [7.881, 2.997, 6.666], [6.933, 0.283, 8.471], [11.738, 4.039, 0.332], [9.385, 7.509, 6.343], [4.208, 1.439, 0.595], [5.018, 6.019, 4.906], [9.398, 9.346, 2.26], [2.459, 3.407, 1.759], [4.952, 2.084, 9.317], [2.683, 5.411, 6.624], [5.061, 4.247, 2.594], [7.617, 11.467, 0.406], [5.183, 8.908, 11.313], [4.44, 8.891, 6.225], [10.468, 2.143, 4.983], [0.383, 1.207, 8.101], [7.064, 10.714, 3.134], [5.116, 1.182, 3.494], [0.199, 11.452, 2.943], [11.8, 8.975, 0.75], [10.827, 2.31, 2.066], [7.819, 9.749, 10.0], [9.351, 10.255, 4.921], [7.483, 6.418, 2.751], [0.302, 8.646, 9.375], [0.836, 6.519, 1.996], [0.337, 11.057, 10.295], [2.521, 9.158, 2.272], [5.24, 8.077, 2.862], [9.214, 0.565, 7.001]], "W": [[0.348, 6.48, 5.111], [4.348, 10.249, 4.052], [3.626, 4.476, 9.19], [11.56, 6.569, 10.979], [9.903, 9.509, 11.091], [7.234, 8.882, 1.152], [2.789, 0.21, 2.775], [11.527, 4.456, 3.468], [2.155, 7.999, 11.616], [6.438, 4.659, 9.942], [7.296, 8.516, 4.572], [6.417, 3.511, 4.459], [11.464, 1.949, 10.53], [1.222, 1.133, 0.807], [2.603, 0.473, 9.754], [0.832, 3.655, 6.127], [10.114, 5.668, 1.572], [8.159, 2.685, 9.375], [2.365, 2.785, 10.824], [2.943, 2.512, 7.569], [3.711, 3.219, 4.994], [9.876, 6.867, 3.839], [10.462, 10.273, 8.089], [5.151, 11.415, 10.434], [7.177, 2.097, 2.169]]}}, "run_times": ["melt and quench on the learned potential PET-MAD-S 1.6, 6 runs (100 atoms): 3,470 to 8,912 s each on 4 vCPUs (Intel Xeon).", "tight r²SCAN relaxation in our DFT code, 6 runs (100 atoms): 35 to 86 s each on 16 vCPUs (AMD EPYC, Intel Xeon).", "r²SCAN relaxations in our DFT code at a strain of each sign, 25 runs (100 atoms): 44 to 237 s each on 16 vCPUs (AMD EPYC, Intel Xeon)."]}